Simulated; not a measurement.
{"formula": "Ti4N3", "space_group": "R-3m", "property": "Bader charges", "method": {"name": "r²SCAN, with Bader's analysis of the density", "program": "our DFT code", "known_error": "In our tests on over 100 crystals, our DFT code's and VASP's mean charges of an element differed by 0.01 e in the median, and by about 0.3 e at most, in perchlorates, where our DFT code's match a calculation with all the electrons."}, "notes": ["Sites are numbered by element in the order of the structure's list, and are given only where an element's atoms differ by 0.05 e or more.", "A Bader charge is not an oxidation state: in a salt it's usually smaller, and in an alloy it also counts how the atoms share the space.", "Our own script averages the atoms' charges, and gives any maximum of the density on a bond between two like atoms of a non-metal or metalloid to those atoms.", "Electrons between the atoms, as in an electride, count as an atom's unless the density has a maximum there."], "caution": "The crystal's structure or ground state is in some doubt; see the notes after the results.", "values": {"mean_charges_e": {"Ti": 1.38, "N": -1.84}, "charges_of_unlike_sites_e": {"Ti1": 0.93, "Ti2": 1.83}, "mean_basin_volumes_Å3": {"Ti": 10.2, "N": 11.3}}, "structure": {"cell": {"a": 2.992, "c": 28.904}, "sites": [["Ti", "6c", 0, 0, 0.1251], ["Ti", "6c", 0, 0, 0.2903], ["N", "3a", 0, 0, 0], ["N", "6c", 0, 0, 0.4183]], "relaxed_in": "r²SCAN", "starting_structure": "a calculated one, made by putting other elements into a structure from the Materials Project or the Crystallography Open Database and relaxing it with the learned potential PET-OMat"}, "ground_state": {"method": "r²SCAN", "program": "our DFT code", "energy_above_hull_meV_per_atom": 21, "magnetic_order": "none"}, "notes_on_the_results": {"notes": ["The remaining notes are on the crystal's structure and ground state.", "Another structure of this formula, one from Alexandria in space group Cmmm, lies 7 meV per atom below the crystal."]}, "run_times": {"this_property": ["Our DFT code, r²SCAN single point with Bader charges (7 atoms, 1,352 k-points): 20 s on 4 vCPUs (AMD EPYC)."]}}